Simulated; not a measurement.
{"formula": "Ba2Au4Zn3Sn", "space_group": "P-4m2", "property": "electric field gradients and quadrupole couplings", "method": {"name": "r²SCAN", "program": "dft", "known_error": "These runs use's own PAW data, which differ from the ground state's."}, "notes": ["The gradients are for atoms at rest. Vzz is the tensor's principal value of largest size. A coupling is the size of eQVzz/h, for the isotope's tabulated quadrupole moment Q (Stone, IAEA, INDC(NDS)-0833, 2021). A site's number counts its element's sites in the structure's order.", "Spin–orbit coupling is left out, which can move the gradients at and beside Au and Sn. In our tests it moved some heavy elements' by next to nothing, and Bi's in Bi₂Se₃ by over half."], "caution": "Some of these results are doubtful; see the notes after them.", "structure": {"cell": {"a": 4.73, "c": 10.508}, "sites": [["Ba", "2g", 0, 0.5, 0.24], ["Au", "1a", 0, 0, 0], ["Au", "1b", 0.5, 0.5, 0], ["Au", "2g", 0, 0.5, 0.6357], ["Zn", "1c", 0.5, 0.5, 0.5], ["Zn", "2g", 0, 0.5, 0.8843], ["Sn", "1d", 0, 0, 0.5]], "relaxed_in": "r²SCAN", "starting_structure": "a calculated one from the Alexandria database"}, "values": {"sites": {"Ba": {"Vzz_1e21_V_per_m2": -1.67, "asymmetry": 0.03, "isotope": "137Ba", "quadrupole_coupling_size_MHz": 9.55, "highest_NQR_line_MHz": 4.78}, "Au1": {"Vzz_1e21_V_per_m2": 23.6, "asymmetry": 0.0, "Vzz_axis": "along c", "isotope": "197Au", "quadrupole_coupling_size_MHz": 312, "highest_NQR_line_MHz": 156}, "Au2": {"Vzz_1e21_V_per_m2": 22.7, "asymmetry": 0.0, "Vzz_axis": "along c", "isotope": "197Au", "quadrupole_coupling_size_MHz": 300, "highest_NQR_line_MHz": 150}, "Au3": {"Vzz_1e21_V_per_m2": 20.8, "asymmetry": 0.18, "Vzz_axis": "at right angles to c", "isotope": "197Au", "quadrupole_coupling_size_MHz": 276, "highest_NQR_line_MHz": 139}, "Zn1": {"Vzz_1e21_V_per_m2": 2.67, "asymmetry": 0.0, "isotope": "67Zn", "quadrupole_coupling_size_MHz": 7.87, "highest_NQR_line_MHz": 2.36}, "Zn2": {"Vzz_1e21_V_per_m2": -3.46, "asymmetry": 0.09, "isotope": "67Zn", "quadrupole_coupling_size_MHz": 10.2, "highest_NQR_line_MHz": 3.06}, "Sn": {"Vzz_1e21_V_per_m2": -6.49, "asymmetry": 0.0}}}, "ground_state": {"method": "r²SCAN", "program": "dft", "energy_above_hull_meV_per_atom": 33, "magnetic_order": "none"}, "notes_on_the_results": {"notes": ["By Löwdin's projections in the DFT code, Au1's d orbitals hold 9.77 electrons, and dxy + dx²−y² − (dxz + dyz)/2 − dz² is 0.00, with z along the axis of Vzz; Au2's d orbitals hold 9.77 electrons, and dxy + dx²−y² − (dxz + dyz)/2 − dz² is 0.00, with z along the axis of Vzz; Au3's d orbitals hold 9.69 electrons, and dxy + dx²−y² − (dxz + dyz)/2 − dz² is −0.01, with z along the axis of Vzz. These counts move charge from anions to cations, so they compare only between sites with like neighbours, and to about 0.03 electron. A positive imbalance makes Vzz more positive, but uneven p orbitals, which aren't counted, often outweigh it.", "The gradient at Au1, Au2 and Au3 is less sure than the known error says. Those of linear gold(I) were 11 to 38% too small, and those of square-planar gold(III) up to 1.9 mm/s off, most of all where the measured one is near zero.", "At Ba, Zn1, Zn2 and Sn, a coarser mesh of k-points may change the gradient by up to a quarter, or by 0.04 × 10²¹ V/m² where it is small."]}, "run_times": {"this_property": ["r²SCAN single point with electric field gradients (10 atoms, 1,690 k-points): 2.9 min on 4 vCPUs (Intel Xeon).", "r²SCAN single point with electric field gradients on a coarser k-mesh as a check (10 atoms, 768 k-points): 62 s on 4 vCPUs (Intel Xeon).", "r²SCAN single point (10 atoms, 384 k-points): 45 s on 4 vCPUs (AMD EPYC).", "Together these used 19 vCPU-minutes."]}}